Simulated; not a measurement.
{"formula": "K2Mg(SO4)2·6H2O", "space_group": "P2_1/c", "property": "phonon spectrum", "method": {"name": "harmonic phonons by finite displacements in r²SCAN", "program": "The DFT code for the forces and phonopy 4.13 for the interpolation, with our own scripts for the force constants and sums", "known_error": "In our tests of r²SCAN on insulators without moments, the highest optical frequency at Γ, without any longitudinal shift, was typically 1.3% from the measured one (91 crystals) and the entropy at 298 K 1.2% (62), with nine in ten within about 6 and 4%, but one soft polar mode was 30% too low."}, "notes": ["The force constants are from frozen waves at 8 distinct wavevectors, on a superlattice that is at least 12 Å across.", "The LO–TO splitting is from Born charges and ε∞ found by perturbation theory with r²SCAN.", "The optical frequencies at Γ are without the shift of the longitudinal modes.", "The sums over the modes are given whether or not the crystal survives to each temperature, and leave out anharmonicity and thermal expansion.", "An instability between the calculated wavevectors could be missed, as could a weak one to a uniform strain.", "The Debye temperature is that of a Debye spectrum with the same mean frequency, and can lie far from the usual one, which rests on the sound waves.", "The dispersion's lines are in the reciprocal axes of the conventional cell, and run from Γ up to the wave that doubles the primitive cell. A point with * is interpolated, which is least sure for the lowest branches, and can make a real mode imaginary. At ζ = 0 the longitudinal modes have their shift for that direction. Only the lowest and the highest modes are listed, and … stands for the rest.", "Wavevectors q are in the reciprocal axes of the conventional cell.", "The remaining notes are on the crystal's structure and ground state.", "The gap in r²SCAN is typically 20 to 30% too narrow, by our tests."], "structure": {"cell": {"a": 6.131, "b": 12.131, "c": 9.009, "beta": 104.36}, "sites": [["K", "4e", 0.3408, 0.1582, 0.6329], ["Mg", "2a", 0, 0, 0], ["H", "4e", 0.0048, 0.6914, 0.6426], ["H", "4e", 0.0751, 0.6014, 0.7694], ["H", "4e", 0.0906, 0.1235, 0.2519], ["H", "4e", 0.3217, 0.0859, 0.2218], ["H", "4e", 0.3362, 0.6453, 0.5261], ["H", "4e", 0.342, 0.5605, 0.3959], ["S", "4e", 0.2791, 0.6337, 0.088], ["O", "4e", 0.0289, 0.1157, 0.8314], ["O", "4e", 0.0554, 0.6708, 0.1058], ["O", "4e", 0.1676, 0.1086, 0.1711], ["O", "4e", 0.2536, 0.5757, 0.9407], ["O", "4e", 0.296, 0.5694, 0.4918], ["O", "4e", 0.3841, 0.5573, 0.2146], ["O", "4e", 0.4305, 0.7303, 0.0951]], "relaxed_in": "r²SCAN", "starting_structure": "a measured one from the Crystallography Open Database"}, "values": {"has_imaginary_modes": false, "highest_frequency_cm-1": 3529, "optical_frequencies_at_gamma_cm-1": [46, 46, 53, 54, 58, 67, 68, 78, 78, 83, 88, 88, 91, 95, 103, 105, 106, 112, 114, 118, 119, 119, 122, 122, 123, 126, 127, 127, 133, 135, 135, 140, 147, 150, 152, 153, 163, 163, 165, 176, 182, 183, 184, 185, 188, 190, 199, 200, 205, 211, 220, 236, 238, 248, 255, 257, 259, 272, 273, 275, 280, 281, 288, 312, 313, 330, 332, 390, 393, 400, 407, 422, 423, 437, 437, 441, 442, 457, 458, 458, 471, 496, 502, 573, 581, 587, 595, 604, 604, 607, 608, 609, 609, 609, 613, 619, 624, 625, 625, 640, 651, 656, 663, 664, 669, 669, 674, 743, 753, 763, 764, 788, 793, 794, 797, 797, 799, 801, 832, 850, 860, 862, 863, 889, 902, 904, 910, 920, 921, 926, 926, 976, 976, 978, 978, 1075, 1077, 1080, 1081, 1082, 1099, 1102, 1110, 1131, 1135, 1150, 1158, 1651, 1653, 1653, 1657, 1674, 1675, 1676, 1680, 1687, 1689, 1692, 1694, 3298, 3299, 3303, 3308, 3357, 3360, 3361, 3365, 3388, 3392, 3393, 3394, 3395, 3397, 3401, 3443, 3452, 3458, 3461, 3467, 3491, 3495, 3496, 3504], "highest_longitudinal_frequency_at_gamma_cm-1": 3529, "frequencies_at_zone_boundary_cm-1": {"q = (0, 1/2, 0)": [28, 28, 29, 29, 53, 53, 60, 60, 71, 71, 74, 74, 83, 83, 88, 88, 98, 98, 105, 105, 113, 113, 116, 116, 120, 120, 121, 121, 129, 129, 132, 132, 136, 136, 139, 139, 152, 152, 161, 161, 169, 169, 180, 180, 184, 184, 186, 186, 197, 197, 210, 210, 213, 213, 238, 238, 252, 252, 258, 258, 272, 272, 277, 277, 287, 287, 312, 312, 331, 331, 390, 390, 408, 408, 424, 424, 437, 437, 441, 441, 458, 458, 465, 465, 500, 500, 577, 577, 592, 592, 604, 604, 607, 607, 609, 609, 611, 611, 621, 621, 626, 626, 648, 648, 661, 661, 669, 669, 676, 676, 747, 747, 768, 768, 790, 790, 796, 796, 797, 797, 823, 823, 856, 856, 864, 864, 897, 897, 907, 907, 920, 920, 926, 926, 977, 977, 978, 978, 1076, 1076, 1081, 1081, 1089, 1089, 1124, 1124, 1135, 1135, 1163, 1163, 1652, 1652, 1655, 1655, 1676, 1676, 1678, 1678, 1688, 1688, 1693, 1693, 3298, 3298, 3306, 3306, 3359, 3359, 3366, 3366, 3390, 3390, 3395, 3395, 3397, 3397, 3438, 3438, 3456, 3456, 3469, 3469, 3492, 3492, 3501, 3501], "q = (0, 0, 1/2)": [29, 29, 52, 52, 56, 56, 63, 63, 64, 64, 77, 77, 83, 83, 91, 91, 99, 99, 100, 100, 104, 104, 117, 117, 117, 117, 124, 124, 127, 127, 133, 133, 140, 140, 145, 145, 149, 149, 155, 155, 162, 162, 168, 168, 183, 183, 196, 196, 207, 207, 214, 214, 220, 220, 238, 238, 250, 250, 260, 260, 268, 268, 279, 279, 291, 291, 304, 304, 330, 330, 392, 392, 407, 407, 423, 423, 438, 438, 442, 442, 457, 457, 467, 467, 500, 500, 576, 576, 593, 593, 601, 601, 608, 608, 609, 609, 612, 612, 622, 622, 624, 624, 644, 644, 658, 658, 669, 669, 672, 672, 750, 750, 765, 765, 794, 794, 796, 796, 799, 799, 814, 814, 854, 854, 866, 866, 896, 896, 909, 909, 922, 922, 926, 926, 977, 977, 978, 978, 1078, 1078, 1079, 1079, 1092, 1092, 1099, 1099, 1145, 1145, 1178, 1178, 1652, 1652, 1657, 1657, 1675, 1675, 1677, 1677, 1691, 1691, 1693, 1693, 3304, 3304, 3316, 3316, 3360, 3360, 3368, 3368, 3390, 3390, 3394, 3394, 3399, 3399, 3414, 3414, 3458, 3458, 3474, 3474, 3498, 3498, 3507, 3507], "q = (1/2, 0, 0)": [43, 49, 58, 59, 64, 65, 70, 73, 73, 77, 79, 85, 88, 88, 89, 92, 96, 98, 100, 106, 107, 107, 109, 112, 114, 116, 121, 125, 129, 129, 133, 134, 137, 137, 143, 143, 143, 148, 149, 154, 156, 162, 170, 170, 176, 187, 190, 193, 194, 201, 207, 208, 220, 228, 236, 243, 244, 250, 257, 265, 272, 275, 277, 280, 289, 293, 302, 302, 330, 334, 378, 383, 401, 405, 410, 414, 440, 441, 444, 446, 457, 461, 462, 465, 516, 520, 580, 583, 586, 591, 603, 603, 604, 607, 613, 614, 615, 620, 620, 622, 639, 642, 644, 650, 660, 662, 664, 669, 678, 678, 753, 754, 760, 770, 779, 795, 796, 802, 807, 810, 811, 821, 840, 850, 854, 857, 888, 900, 904, 904, 922, 924, 926, 927, 977, 977, 977, 977, 1084, 1086, 1086, 1090, 1102, 1103, 1116, 1125, 1135, 1144, 1145, 1146, 1651, 1653, 1655, 1655, 1676, 1677, 1678, 1682, 1684, 1687, 1689, 1692, 3299, 3305, 3305, 3307, 3353, 3355, 3361, 3367, 3390, 3391, 3391, 3395, 3404, 3405, 3428, 3430, 3441, 3441, 3446, 3447, 3512, 3514, 3517, 3521], "q = (0, 1/2, 1/2)": [47, 47, 50, 50, 58, 58, 59, 59, 64, 64, 77, 77, 83, 83, 92, 92, 94, 94, 100, 100, 102, 102, 116, 116, 119, 119, 124, 124, 125, 125, 134, 134, 135, 135, 144, 144, 146, 146, 153, 153, 168, 168, 176, 176, 179, 179, 199, 199, 210, 210, 213, 213, 219, 219, 237, 237, 250, 250, 261, 261, 267, 267, 281, 281, 286, 286, 304, 304, 330, 330, 394, 394, 405, 405, 423, 423, 438, 438, 441, 441, 461, 461, 463, 463, 500, 500, 576, 576, 592, 592, 603, 603, 604, 604, 610, 610, 612, 612, 623, 623, 624, 624, 644, 644, 659, 659, 669, 669, 673, 673, 750, 750, 764, 764, 793, 793, 795, 795, 803, 803, 812, 812, 854, 854, 865, 865, 901, 901, 905, 905, 922, 922, 926, 926, 977, 977, 978, 978, 1078, 1078, 1078, 1078, 1092, 1092, 1100, 1100, 1144, 1144, 1179, 1179, 1654, 1654, 1655, 1655, 1674, 1674, 1678, 1678, 1691, 1691, 1693, 1693, 3307, 3307, 3310, 3310, 3362, 3362, 3366, 3366, 3392, 3392, 3395, 3395, 3401, 3401, 3412, 3412, 3458, 3458, 3474, 3474, 3500, 3500, 3503, 3503], "q = (1/2, 1/2, 1/2)": [47, 47, 49, 49, 56, 56, 68, 68, 73, 73, 80, 80, 82, 82, 92, 92, 98, 98, 103, 103, 105, 105, 109, 109, 123, 123, 123, 123, 126, 126, 128, 128, 135, 135, 139, 139, 144, 144, 156, 156, 163, 163, 171, 171, 183, 183, 197, 197, 207, 207, 210, 210, 226, 226, 239, 239, 253, 253, 254, 254, 267, 267, 278, 278, 290, 290, 308, 308, 323, 323, 381, 381, 401, 401, 417, 417, 440, 440, 446, 446, 458, 458, 464, 464, 518, 518, 579, 579, 588, 588, 604, 604, 606, 606, 614, 614, 618, 618, 620, 620, 638, 638, 649, 649, 661, 661, 665, 665, 678, 678, 758, 758, 762, 762, 777, 777, 801, 801, 809, 809, 819, 819, 843, 843, 855, 855, 896, 896, 903, 903, 923, 923, 929, 929, 977, 977, 977, 977, 1088, 1088, 1091, 1091, 1107, 1107, 1112, 1112, 1142, 1142, 1144, 1144, 1653, 1653, 1655, 1655, 1677, 1677, 1679, 1679, 1686, 1686, 1692, 1692, 3303, 3303, 3305, 3305, 3355, 3355, 3363, 3363, 3391, 3391, 3393, 3393, 3406, 3406, 3426, 3426, 3444, 3444, 3445, 3445, 3515, 3515, 3520, 3520], "q = (1/2, 1/2, 0)": [49, 49, 57, 57, 63, 63, 69, 69, 75, 75, 82, 82, 85, 85, 96, 96, 101, 101, 103, 103, 108, 108, 112, 112, 114, 114, 120, 120, 124, 124, 131, 131, 136, 136, 145, 145, 147, 147, 152, 152, 163, 163, 175, 175, 183, 183, 184, 184, 198, 198, 208, 208, 219, 219, 243, 243, 248, 248, 259, 259, 274, 274, 279, 279, 290, 290, 303, 303, 331, 331, 380, 380, 404, 404, 412, 412, 441, 441, 445, 445, 456, 456, 466, 466, 518, 518, 581, 581, 589, 589, 604, 604, 605, 605, 614, 614, 617, 617, 621, 621, 638, 638, 651, 651, 661, 661, 666, 666, 678, 678, 755, 755, 763, 763, 788, 788, 797, 797, 810, 810, 816, 816, 845, 845, 855, 855, 896, 896, 904, 904, 923, 923, 927, 927, 977, 977, 977, 977, 1086, 1086, 1088, 1088, 1101, 1101, 1116, 1116, 1139, 1139, 1150, 1150, 1653, 1653, 1655, 1655, 1677, 1677, 1680, 1680, 1685, 1685, 1691, 1691, 3301, 3301, 3306, 3306, 3356, 3356, 3363, 3363, 3390, 3390, 3394, 3394, 3404, 3404, 3429, 3429, 3441, 3441, 3446, 3446, 3513, 3513, 3519, 3519], "q = (1/2, 0, 1/2)": [52, 52, 54, 54, 59, 59, 62, 62, 70, 70, 76, 76, 79, 79, 90, 90, 92, 92, 104, 104, 114, 114, 117, 117, 121, 121, 122, 122, 126, 126, 129, 129, 136, 136, 137, 137, 147, 147, 152, 152, 163, 163, 172, 172, 181, 181, 195, 195, 206, 206, 218, 218, 222, 222, 240, 240, 252, 252, 256, 256, 264, 264, 278, 278, 290, 290, 308, 308, 323, 323, 380, 380, 402, 402, 416, 416, 440, 440, 446, 446, 460, 460, 462, 462, 518, 518, 579, 579, 589, 589, 603, 603, 606, 606, 613, 613, 619, 619, 620, 620, 638, 638, 649, 649, 658, 658, 667, 667, 679, 679, 758, 758, 761, 761, 780, 780, 802, 802, 807, 807, 819, 819, 845, 845, 854, 854, 894, 894, 904, 904, 923, 923, 929, 929, 977, 977, 977, 977, 1088, 1088, 1091, 1091, 1105, 1105, 1119, 1119, 1137, 1137, 1145, 1145, 1653, 1653, 1656, 1656, 1676, 1676, 1679, 1679, 1686, 1686, 1692, 1692, 3302, 3302, 3306, 3306, 3355, 3355, 3364, 3364, 3391, 3391, 3393, 3393, 3405, 3405, 3427, 3427, 3444, 3444, 3445, 3445, 3514, 3514, 3521, 3521]}, "dispersion_cm-1": {"(ζ, 0, 0)": {"ζ = 0": [0, 0, 0, 46, 46, 53, 54, 58, 67, 68, 78, 79, 83, 88, 88, 91, 95, 103, "…", 3467, 3495, 3496, 3504, 3511], "ζ = 1/4*": [27, 36, 46, 51, 55, 61, 67, 68, 70, 74, 75, 80, 82, 85, 89, "…", 3456, 3504, 3508, 3513, 3514], "ζ = 1/2": [43, 49, 58, 59, 64, 65, 70, 73, 73, 77, 79, 85, 88, 88, 89, "…", 3447, 3512, 3514, 3517, 3521]}, "(0, ζ, 0)": {"ζ = 0": [0, 0, 0, 46, 47, 53, 55, 58, 67, 68, 78, 78, 84, 88, 88, 95, 98, "…", 3472, 3491, 3496, 3496, 3504], "ζ = 1/4*": [15, 15, 30, 41, 42, 52, 56, 61, 68, 70, 76, 80, 83, 86, 88, "…", 3471, 3491, 3494, 3499, 3503], "ζ = 1/2": [28, 28, 29, 29, 53, 53, 60, 60, 71, 71, 74, 74, 83, 83, 88, 88, 98, 98, 105, 105, 113, 113, 116, 116, 120, 120, 121, 121, 129, 129, "…", 3438, 3438, 3456, 3456, 3469, 3469, 3492, 3492, 3501, 3501]}, "(0, 0, ζ)": {"ζ = 0": [0, 0, 0, 46, 46, 53, 54, 58, 67, 68, 78, 80, 83, 88, 88, 91, 95, 104, "…", 3473, 3495, 3496, 3504, 3510], "ζ = 1/4*": [19, 25, 39, 43, 50, 53, 61, 65, 69, 70, 73, 74, 79, 87, 91, "…", 3472, 3473, 3497, 3497, 3504, 3509], "ζ = 1/2": [29, 29, 52, 52, 56, 56, 63, 63, 64, 64, 77, 77, 83, 83, 91, 91, 99, 99, 100, 100, 104, 104, 117, 117, 117, 117, 124, 124, 127, 127, "…", 3414, 3414, 3458, 3458, 3474, 3474, 3498, 3498, 3507, 3507]}}, "density_of_states": {"bin_width_cm-1": 200, "percent_of_modes": [26, 13, 10, 15, 11, 6, 0, 0, 6, 0, 0, 0, 0, 0, 0, 0, 7, 6]}, "mean_frequency_cm-1": 928, "mean_frequency_by_element_cm-1": {"K": 108, "Mg": 323, "H": 1711, "S": 672, "O": 453}, "debye_temperature_of_the_mean_frequency_K": 1779, "widest_gap_cm-1": 1604, "branch_groups": [{"branches": 54, "range_cm-1": [0, 228], "kinetic_energy_percent": {"O": 63, "K": 22}}, {"branches": 12, "range_cm-1": [236, 293], "kinetic_energy_percent": {"O": 84, "H": 10}}, {"branches": 2, "range_cm-1": [302, 313], "kinetic_energy_percent": {"O": 90}}, {"branches": 2, "range_cm-1": [323, 334], "kinetic_energy_percent": {"O": 91}}, {"branches": 2, "range_cm-1": [378, 394], "kinetic_energy_percent": {"O": 90}}, {"branches": 4, "range_cm-1": [400, 425], "kinetic_energy_percent": {"O": 51, "Mg": 44}}, {"branches": 4, "range_cm-1": [437, 447], "kinetic_energy_percent": {"O": 94}}, {"branches": 4, "range_cm-1": [456, 471], "kinetic_energy_percent": {"O": 94}}, {"branches": 2, "range_cm-1": [496, 520], "kinetic_energy_percent": {"O": 48, "Mg": 43}}, {"branches": 24, "range_cm-1": [573, 683], "kinetic_energy_percent": {"H": 48, "O": 41, "S": 10}}, {"branches": 4, "range_cm-1": [743, 770], "kinetic_energy_percent": {"H": 93}}, {"branches": 12, "range_cm-1": [777, 868], "kinetic_energy_percent": {"H": 92}}, {"branches": 4, "range_cm-1": [888, 910], "kinetic_energy_percent": {"H": 95}}, {"branches": 4, "range_cm-1": [920, 929], "kinetic_energy_percent": {"H": 93}}, {"branches": 4, "range_cm-1": [976, 979], "kinetic_energy_percent": {"O": 99}}, {"branches": 12, "range_cm-1": [1075, 1187], "kinetic_energy_percent": {"O": 54, "S": 45}}, {"branches": 4, "range_cm-1": [1651, 1657], "kinetic_energy_percent": {"H": 94}}, {"branches": 8, "range_cm-1": [1674, 1694], "kinetic_energy_percent": {"H": 94}}, {"branches": 4, "range_cm-1": [3298, 3325], "kinetic_energy_percent": {"H": 94}}, {"branches": 4, "range_cm-1": [3353, 3369], "kinetic_energy_percent": {"H": 94}}, {"branches": 12, "range_cm-1": [3388, 3479], "kinetic_energy_percent": {"H": 94}}, {"branches": 4, "range_cm-1": [3491, 3529], "kinetic_energy_percent": {"H": 94}}], "zero_point_energy_meV_per_atom": 172.5, "vibrational_free_energy_meV_per_atom": {"50 K": 172, "100 K": 171, "200 K": 162, "298 K": 149, "600 K": 83, "1000 K": -48}, "vibrational_entropy_J_per_K_mol_atoms": {"50 K": 1.7, "100 K": 4.9, "200 K": 10.6, "298 K": 15.3, "600 K": 26.3, "1000 K": 36.2}, "isochoric_heat_capacity_J_per_K_mol_atoms": {"50 K": 3.1, "100 K": 6.3, "200 K": 10.4, "298 K": 13.2, "600 K": 18.0, "1000 K": 20.6}, "isochoric_specific_heat_at_298_K_J_per_g_K": 1.02, "mean_on_site_force_constant_N_per_m": {"K": 32, "Mg": 192, "H": 259, "S": 1229, "O": 440}, "rms_displacement_along_one_axis_at_298_K_Å": {"K": 0.166, "Mg": 0.122, "H": 0.185, "S": 0.125, "O": 0.157}, "rms_displacement_along_one_axis_at_0_K_Å": {"K": 0.069, "Mg": 0.058, "H": 0.136, "S": 0.05, "O": 0.073}, "rms_displacement_by_axis_at_298_K_Å": {"K": {"a": 0.158, "b": 0.17, "c": 0.165}, "Mg": {"a": 0.124, "b": 0.124, "c": 0.119}, "H": {"a": 0.183, "b": 0.188, "c": 0.181}, "S": {"a": 0.126, "b": 0.131, "c": 0.118}, "O": {"a": 0.154, "b": 0.161, "c": 0.158}}}, "measured": ["Measured: heat capacity 106 cal/(mol K) for K2Mg(SO4)2(H2O)6 (292 to 323 K, mean over the temperature range).", "Measured: standard entropy 536 J/(mol K) for K2Mg(SO4)2(H2O)6 (monoclinic).", "Measured: standard entropy 536 J/(mol K) for K2Mg(SO4)2(H2O)6, or 17.3 J/(K·mol of atoms) (monoclinic)."], "ground_state": {"method": "r²SCAN", "program": "dft", "energy_above_hull_meV_per_atom": 0, "magnetic_order": "none"}, "notes_on_the_results": {"notes": ["The zone's boundary is listed only where a wave doubles the cell. The softest mode there has 55% of its kinetic energy on O, 21% on K and 16% on S."]}, "run_times": {"this_property": ["r²SCAN single point, 431 runs: from 9 s (62 atoms, 24 k-points) to 2.0 min (124 atoms, 12 k-points) on 16 vCPUs, summing to 4.5 h.", "r²SCAN DFPT permittivity and Born charges with their ground state (62 atoms, 20 k-points, further k-points of its own for the field's response): 39 s on 16 vCPUs (Intel Xeon).", "phonopy, phonon spectrum and thermal properties from given force constants (62 atoms): 26 s on 4 vCPUs (AMD EPYC).", "phonopy, phonon density of states from given force constants (62 atoms): 8 s on 4 vCPUs (AMD EPYC).", "phonopy, phonon dispersion from given force constants (62 atoms): 4 s on 4 vCPUs (AMD EPYC).", "Together these used 72 vCPU-hours."]}}